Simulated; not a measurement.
{"formula": "MgNiO2", "space_group": "P4/mmm", "property": "magnetic ground state among collinear orders", "method": {"name": "r²SCAN+U (U = 2.4 eV on Ni)", "program": "dft", "known_error": "On oxides and halides with a U in our tests, it told rightly whether a magnet has a net moment or is an antiferromagnet in 158 of 184, missed measured ordered moments by 0.3 μB on average, and gave an order to 10 of 11 that really have none."}, "notes": ["The moments are spins alone, and a site's is that within a sphere whose radius is about 0.4 of its atom's shortest bond.", "In our tests on oxides of divalent Mn or Ni, the gap in r²SCAN with a U was mostly too narrow, by up to 1.8 eV."], "caution": "Some of these results are doubtful; see the notes after them.", "structure": {"cell": {"a": 2.963, "c": 4.182}, "sites": [["Mg", "1a", 0, 0, 0], ["Ni", "1d", 0.5, 0.5, 0.5], ["O", "1b", 0, 0, 0.5], ["O", "1c", 0.5, 0.5, 0]], "relaxed_in": "r²SCAN+U (U = 2.4 eV on Ni)", "starting_structure": "a calculated one from the Open Quantum Materials Database"}, "values": {"magnetic_order": "antiferromagnetic", "kind_of_order_is_decided_in_this_method": true, "net_moment_μB_per_formula_unit": 0.0, "site_moments_μB": {"Ni": [1.65, -1.65]}, "list_of_orders": [{"order": "the ground state's order (spins opposed in half of the Ni–Ni pairs at 2.97 Å and all at 4.20 Å)", "energy_meV_per_magnetic_atom": -128}, {"order": "spins opposed in half of the Ni–Ni pairs at 2.97 Å and 2/3 at 4.20 Å", "energy_meV_per_magnetic_atom": -87}, {"order": "spins opposed in none of the Ni–Ni pairs at 2.97 Å and 1/3 at 4.20 Å", "energy_meV_per_magnetic_atom": -50}, {"order": "spins opposed in all of the Ni–Ni pairs at 2.97 Å and 1/3 at 4.20 Å", "energy_meV_per_magnetic_atom": -42}, {"order": "parallel spins", "energy_meV_per_magnetic_atom": 0}]}, "ground_state": {"method": "r²SCAN+U", "program": "dft", "energy_above_hull_meV_per_atom": 0}, "notes_on_the_results": {"notes": ["By their coarse meshes of k-points, the list's energies can be several meV off.", "Spins are opposed in half of the Ni–Ni pairs at 2.96 Å and in all at 4.19 Å. The spins form alternating (101) layers, 2.4 Å apart. The pairs that O bridges at over 140° are Ni–O–Ni at 4.19 Å (180°), all opposed.", "This is the lowest state found from seven collinear starts. The list's distances and energies, per Ni, are from rougher runs with fewer k-points, on the structure relaxed from parallel spins. With the two compared states relaxed and with the full k-points, this state lies 129 meV per Ni below parallel spins. The list leaves out further states, from +9.3 up."]}}